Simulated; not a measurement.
{"material": "Fe(110) on Pt₂Si(100) (ThH₂ structure)", "family": "metal films on silicides and a germanide", "design": {"metal": "Fe(110)", "substrate": "Pt2Si(100)"}, "interface": "Fe(110) on Pt₂Si(100) (ThH₂ structure)", "metal_structure": "bcc", "model": "A clean film on a clean face, at 0 K. It is strained to a common cell with at least six of its atoms to a layer, and never to a smaller one or a multiple of that, even where the two lattices match, so it usually meets the face at many different sites. The work of adhesion is the work to part them, or twice the metal's surface energy if that is less. The contact angle follows from it by the Young–Dupré equation.", "method": "r²SCAN+rVV10 with PAW at 450 eV, in the DFT code. The learned potential PET-MAD searched for the face's reconstruction and the film's placing, and DFT relaxed the lowest that it found, with the ceramic's lower half held and the film's outer layers rigid. There is no dipole correction. Each material's crystal and surface energy, and an insulator's band edges, were calculated once beforehand, and aren't among this design's timed runs.", "check_against_measurements": {"summary": "No measurement of wetting was found for these crystals, so the values are unchecked. On insulating oxides and halides, the same method's changes were 0.73 J/m² off, against 0.84 for predicting none.", "properties": {}}, "warnings": ["PET-MAD has no spin and distorts iron films, so this placing is little better than random. A defect left in the film can lower the work by about 0.25 J/m².", "The pair was screened for reactions by a potential with no spin, which can miss this metal's."], "caution": "Some of these results are doubtful; see the notes after them.", "work_of_adhesion_J_per_m2": 4.0, "work_to_part_J_per_m2": 4.0, "work_to_part_before_sides_relax_J_per_m2": 4.54, "work_to_part_by_PET_MAD_J_per_m2": 3.89, "given_back_as_sides_relax_J_per_m2": {"film": 0.42, "ceramic": 0.12}, "contact_angle_degrees": 66, "metal_surface_energy_J_per_m2": 2.84, "ceramic_surface_energy_mean_of_both_faces_J_per_m2": 2.01, "first_layer_above_highest_ceramic_atom_angstrom": 2.03, "first_layer_to_nearest_ceramic_atom": {"Fe–Pt": {"least_angstrom": 2.56, "mean_angstrom": 2.7, "film_atoms": 12, "film_atoms_near_the_least": 12, "near_means_within_angstrom": 0.35}, "Fe–Si": {"least_angstrom": 2.48, "mean_angstrom": 2.98, "film_atoms": 12, "film_atoms_near_the_least": 6, "near_means_within_angstrom": 0.35}}, "in_the_top_angstrom_of_a_cell_of_the_bare_face": "1 Si and 2 Pt", "area_angstrom2": 70.0, "film_principal_strains": [0.0392, -0.0254], "angle_as_laid_between_film_shortest_in_plane_bond_and_face_shortest_repeat_degrees": 37.0, "k_mesh": [4, 3, 1], "crystals": ["Pt₂Si is indexed in I4/mmm, with a = 3.935 Å, c = 5.933 Å, as DFT relaxed it. It started from the Crystallography Open Database's entry 1539010, which PET-MAD relaxed first."], "structure_relaxed_by_PET_MAD": {"cell_angstrom": [[3.935, 5.933, 0.0], [-7.869, 5.933, 0.0], [0.0, 0.0, 26.567]], "elements": ["Pt", "Pt", "Pt", "Pt", "Pt", "Pt", "Si", "Si", "Si", "Pt", "Pt", "Pt", "Pt", "Pt", "Pt", "Si", "Si", "Si", "Pt", "Pt", "Pt", "Pt", "Pt", "Pt", "Si", "Si", "Si", "Pt", "Pt", "Pt", "Pt", "Pt", "Pt", "Si", "Si", "Si", "Pt", "Pt", "Pt", "Pt", "Pt", "Pt", "Si", "Si", "Si", "Fe", "Fe", "Fe", "Fe", "Fe", "Fe", "Fe", "Fe", "Fe", "Fe", "Fe", "Fe", "Fe", "Fe", "Fe", "Fe", "Fe", "Fe", "Fe", "Fe", "Fe", "Fe", "Fe", "Fe", "Fe", "Fe", "Fe", "Fe", "Fe", "Fe", "Fe", "Fe", "Fe", "Fe", "Fe", "Fe", "Fe", "Fe", "Fe", "Fe", "Fe", "Fe", "Fe", "Fe", "Fe", "Fe", "Fe", "Fe"], "positions_angstrom": [[-5.905, 4.548, 5.615], [1.964, 4.548, 5.615], [-1.97, 4.548, 5.615], [-1.97, 7.312, 5.616], [-5.905, 7.312, 5.616], [1.964, 7.312, 5.616], [-3.938, 5.931, 5.5], [3.931, 5.931, 5.5], [-0.003, 5.931, 5.5], [-3.936, 7.428, 7.544], [-0.002, 1.495, 7.544], [-0.002, 7.428, 7.544], [-3.936, 10.369, 7.544], [-0.002, 4.436, 7.544], [-3.936, 4.436, 7.544], [-1.969, 8.898, 7.466], [1.966, 2.966, 7.466], [-1.969, 2.966, 7.466], [-5.902, 4.45, 9.503], [1.967, 4.45, 9.503], [-1.967, 4.45, 9.503], [-1.967, 7.416, 9.503], [-5.902, 7.416, 9.503], [-1.967, 1.483, 9.503], [-3.935, 5.933, 9.503], [0.0, 0.0, 9.503], [-0.0, 5.933, 9.503], [-3.911, 7.41, 11.485], [-0.03, 1.474, 11.465], [0.006, 7.37, 11.512], [-3.919, 10.403, 11.504], [0.031, 4.484, 11.521], [-3.969, 4.438, 11.457], [-1.954, 8.86, 11.523], [1.978, 3.009, 11.447], [-1.97, 2.958, 11.481], [-5.92, 4.307, 13.522], [2.055, 4.306, 13.578], [-2.022, 4.516, 13.35], [-1.906, 7.388, 13.558], [-5.947, 7.494, 13.361], [1.945, 7.491, 13.494], [-4.018, 5.991, 13.491], [3.925, 5.901, 13.609], [0.099, 5.833, 13.735], [-1.871, 8.877, 15.702], [-3.588, 7.022, 15.571], [-0.0, 10.407, 15.252], [-3.823, 10.302, 15.522], [-5.59, 8.49, 15.634], [-2.057, 12.028, 15.423], [-5.762, 11.867, 15.632], [-7.475, 10.032, 15.58], [-3.948, 13.525, 15.249], [0.112, 7.472, 15.478], [-9.417, 11.499, 15.609], [-5.943, 15.047, 15.447], [-1.695, 10.569, 17.184], [-1.701, 7.245, 17.19], [-3.274, 5.495, 17.251], [-3.742, 12.062, 17.096], [-3.684, 8.736, 17.213], [-5.222, 6.985, 17.317], [-5.61, 13.567, 17.166], [-5.62, 10.231, 17.173], [-7.196, 8.482, 17.286], [-7.623, 15.03, 17.187], [-7.557, 11.783, 17.165], [-9.116, 9.993, 17.319], [-2.902, 9.455, 19.048], [-3.557, 6.983, 19.048], [-0.278, 10.444, 19.048], [-4.869, 10.938, 19.048], [-5.525, 8.466, 19.048], [-2.246, 11.927, 19.048], [-6.836, 12.421, 19.048], [-7.492, 9.949, 19.048], [-4.213, 13.41, 19.048], [-0.934, 7.971, 19.048], [-9.459, 11.432, 19.048], [-6.18, 14.893, 19.048], [-1.59, 9.949, 21.067], [-2.246, 7.477, 21.067], [-2.902, 5.005, 21.067], [-3.557, 11.432, 21.067], [-4.213, 8.96, 21.067], [-4.869, 6.488, 21.067], [-5.525, 12.916, 21.067], [-6.18, 10.444, 21.067], [-6.836, 7.971, 21.067], [-7.492, 14.399, 21.067], [-8.148, 11.927, 21.067], [-8.804, 9.455, 21.067]]}, "structure_relaxed_by_DFT": {"cell_angstrom": [[3.935, 5.933, 0.0], [-7.869, 5.933, 0.0], [0.0, 0.0, 26.567]], "elements": ["Pt", "Pt", "Pt", "Pt", "Pt", "Pt", "Si", "Si", "Si", "Pt", "Pt", "Pt", "Pt", "Pt", "Pt", "Si", "Si", "Si", "Pt", "Pt", "Pt", "Pt", "Pt", "Pt", "Si", "Si", "Si", "Pt", "Pt", "Pt", "Pt", "Pt", "Pt", "Si", "Si", "Si", "Pt", "Pt", "Pt", "Pt", "Pt", "Pt", "Si", "Si", "Si", "Fe", "Fe", "Fe", "Fe", "Fe", "Fe", "Fe", "Fe", "Fe", "Fe", "Fe", "Fe", "Fe", "Fe", "Fe", "Fe", "Fe", "Fe", "Fe", "Fe", "Fe", "Fe", "Fe", "Fe", "Fe", "Fe", "Fe", "Fe", "Fe", "Fe", "Fe", "Fe", "Fe", "Fe", "Fe", "Fe", "Fe", "Fe", "Fe", "Fe", "Fe", "Fe", "Fe", "Fe", "Fe", "Fe", "Fe", "Fe"], "positions_angstrom": [[-5.905, 4.548, 5.615], [1.964, 4.548, 5.615], [-1.97, 4.548, 5.615], [-1.97, 7.312, 5.616], [-5.905, 7.312, 5.616], [1.964, 7.312, 5.616], [-3.938, 5.931, 5.5], [3.931, 5.931, 5.5], [-0.003, 5.931, 5.5], [-3.936, 7.428, 7.544], [-0.002, 1.495, 7.544], [-0.002, 7.428, 7.544], [-3.936, 10.369, 7.544], [-0.002, 4.436, 7.544], [-3.936, 4.436, 7.544], [-1.969, 8.898, 7.466], [1.966, 2.966, 7.466], [-1.969, 2.966, 7.466], [-5.902, 4.45, 9.503], [1.967, 4.45, 9.503], [-1.967, 4.45, 9.503], [-1.967, 7.416, 9.503], [-5.902, 7.416, 9.503], [-1.967, 1.483, 9.503], [-3.935, 5.933, 9.503], [0.0, 0.0, 9.503], [0.0, 5.933, 9.503], [-3.934, 7.419, 11.481], [0.001, 1.483, 11.482], [0.0, 7.417, 11.481], [-3.931, 10.394, 11.484], [0.001, 4.456, 11.479], [-3.935, 4.455, 11.484], [-1.969, 8.908, 11.478], [1.968, 2.972, 11.479], [-1.966, 2.968, 11.478], [-5.905, 4.445, 13.474], [1.965, 4.448, 13.467], [-1.965, 4.437, 13.467], [-1.97, 7.452, 13.466], [-5.901, 7.439, 13.464], [1.967, 7.447, 13.48], [-3.93, 5.933, 13.505], [3.932, 5.943, 13.518], [-0.004, 5.953, 13.51], [-1.974, 8.912, 15.582], [-3.948, 7.442, 15.478], [-0.016, 10.405, 15.521], [-3.943, 10.388, 15.519], [-5.923, 8.912, 15.56], [-1.987, 11.887, 15.608], [-5.919, 11.873, 15.61], [-7.889, 10.384, 15.48], [-3.956, 13.372, 15.513], [-0.012, 7.434, 15.528], [-9.858, 11.882, 15.586], [-5.928, 14.853, 15.585], [-1.998, 10.4, 17.569], [-2.029, 7.43, 17.54], [-3.948, 5.964, 17.545], [-3.967, 11.891, 17.574], [-3.981, 8.908, 17.503], [-5.913, 7.452, 17.539], [-5.932, 13.376, 17.569], [-5.954, 10.386, 17.534], [-7.883, 8.933, 17.503], [-7.899, 14.855, 17.54], [-7.915, 11.876, 17.544], [-9.838, 10.414, 17.547], [-3.285, 9.888, 19.624], [-3.94, 7.416, 19.624], [-0.662, 10.876, 19.624], [-5.252, 11.371, 19.624], [-5.908, 8.899, 19.624], [-2.629, 12.36, 19.624], [-7.219, 12.854, 19.624], [-7.875, 10.382, 19.624], [-4.596, 13.843, 19.624], [-1.317, 8.404, 19.624], [-9.842, 11.865, 19.624], [-6.563, 15.326, 19.624], [-1.973, 10.382, 21.642], [-2.629, 7.91, 21.642], [-3.285, 5.438, 21.642], [-3.94, 11.865, 21.642], [-4.596, 9.393, 21.642], [-5.252, 6.921, 21.642], [-5.908, 13.348, 21.642], [-6.563, 10.876, 21.642], [-7.219, 8.404, 21.642], [-7.875, 14.832, 21.642], [-8.531, 12.36, 21.642], [-9.186, 9.888, 21.642]]}, "notes_on_the_results": {"warnings": ["The first layer's atoms have moved sideways against one another by 0.7 Å in rms, so that layer has turned or rearranged under the rest of the film, and the results are for that structure. In PET-MAD this placing takes 3.89 J/m² to part, against a median of 3.86 for all 16.", "Relaxed from where they part, the two sides would give 4.41 J/m². The work to part is less, since a side lies lower when it's relaxed as it was first made."]}, "run_times": ["search of a film's placings with PET-MAD (93 atoms): 76 s on 16 vCPUs (AMD EPYC).", "r²SCAN+rVV10 relaxation of a slab, 5 runs (45 to 93 atoms): 29 to 3,176 s each on 16 vCPUs (AMD EPYC)."]}